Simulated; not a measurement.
{"formula": "RbEu(SO4)2", "space_group": "C2/c", "property": "lattice thermal conductivity", "of": {"temperature_K": 600}, "method": {"name": "the phonons' Boltzmann equation with three-phonon, four-phonon and isotope scattering but none by spins, and wave-like tunnelling between branches, on forces from r²SCAN", "program": "The DFT code, phono3py 4.13 and FourPhonon 1.3, with our own scripts for the force constants", "known_error": "In our test of r²SCAN near 300 K on 7 crystals with such strongly damped phonons, it was typically a factor of 1.4 from the measured value, and mostly too low. None of those was a metal or a magnet, or held hydrogen."}, "notes": ["The crystal is taken as perfectly ordered, and any mixing of its elements on one kind of site, as in a solid solution, would usually lower the conductivity, and greatly if their masses differ widely.", "The conductivity is a mean over directions, for the perfect lattice as it is at 0 K, whether or not that survives to this temperature.", "The force constants were fitted to the forces in 70 randomly displaced supercells, with Born charges found by perturbation theory with PBEsol+U, on the crystal as relaxed in that, with a U of 8.8 eV on Eu.", "The forces are those of the ferromagnetic state that was calculated, at 0 K. Heat that the spins carry is left out, and so is their scattering of phonons. That scattering would lower the lattice's part, above all where the spins are disordered. In our test at 300 K, MnF₂, MnO and MnTe, and NiO and Fe₂O₃ with a U, came out at 0.7 to 1.4 times their measured conductivities, but Cr₂O₃ at 3.4 times.", "The strongest bonds set the cubic forces' share, which says little of a loosely held atom.", "The carriers' medians are weighted by the heat that each mode carries, and that of the free path needn't be the product of the other two. These medians follow whichever modes still carry the heat, so more scattering can raise them.", "The carriers' speed along a direction is only its part that way, and the figures that name no direction are of the mean.", "Branches are counted from the lowest at each wavevector.", "The phonons' mesh has 270 wavevectors, and a listed mode's share of the heat is that of all its equivalent wavevectors together. The modes nearest Γ also stand for the longer waves that the mesh misses, so their shares, and those of the lowest frequencies, depend on the mesh. The four-phonon rates are sampled at random, so the lifetime and share of a mode that is scattered mostly that way can be far off.", "Tunnelling between branches is in the conductivity, and is left out of the shares of the heat and of the medians.", "The heat capacity and the diffusivity too are the vibrations' alone.", "Wavevectors q are in the reciprocal axes of the conventional cell.", "The remaining notes are on the crystal's structure and ground state.", "r²SCAN puts Eu's filled 4f levels too high, which narrows the gap of a compound of divalent Eu or closes it, and its volume can be 5% too small. It also binds trivalent Eu too weakly, by about 0.6 eV for each Eu atom beyond its usual error, in our test against measurement.", "Beside the open 4f shell of trivalent Ce, Eu or Yb, the gap in r²SCAN usually opens at the 4f levels, and was 4 to 8 times too narrow in our tests on five oxides.", "r²SCAN can choose the wrong magnetic order, or give one to a crystal that really has none."], "caution": "Some of these results are doubtful; see the notes after them.", "values": {"conductivity_W_per_m_K": 0.77, "conductivity_by_axis_W_per_m_K": {"a": 0.46, "b": 0.97, "c": 0.91}, "principal_conductivities_W_per_m_K": [0.43, 0.91, 0.97], "isotopically_pure_conductivity_W_per_m_K": 0.77, "conductivity_in_100_nm_grains_W_per_m_K": 0.74, "conductivity_by_axis_within_one_100_nm_grain_W_per_m_K": {"a": 0.44, "b": 0.93, "c": 0.87}, "frequency_below_which_heat_is_carried_in_100_nm_grains_cm-1": {"50%": 43, "90%": 189}, "percent_of_heat_by_the_lowest_three_branches_in_100_nm_grains": 67, "lattice_thermal_diffusivity_mm2_per_s": 0.31, "isochoric_heat_capacity_MJ_per_m3_K": 2.53, "heat_carriers": {"median_free_path_nm": 4.8, "median_speed_km_per_s": 1.9, "median_lifetime_ps": 2.5, "percent_of_heat_capacity_that_carries_half_the_heat": 0.96}, "heat_carriers_along_the_best_direction": {"median_speed_km_per_s": 1.5, "median_lifetime_ps": 2.3, "percent_of_heat_capacity_that_carries_half_the_heat": 0.7}, "heat_carriers_along_the_worst_direction": {"median_speed_km_per_s": 1.2, "median_lifetime_ps": 3.5, "percent_of_heat_capacity_that_carries_half_the_heat": 0.27}, "frequency_below_which_heat_is_carried_cm-1": {"50%": 42, "90%": 180}, "percent_of_heat_by_frequency_cm-1": {"0 to 50": 65, "50 to 100": 19, "100 to 150": 3, "150 to 200": 3, "200 to 250": 2, "250 to 300": 0, "300 to 350": 0, "350 to 400": 0, "400 to 450": 0, "450 to 500": 2, "over 500": 4}, "percent_of_heat_by_branch": {"1": 23, "2": 24, "3": 23, "4": 4, "5": 3, "6": 2, "7 to 72": 21}, "modes_that_carry_the_most_heat": [{"branch": 3, "at": "q = (1/3, 0, 0)", "equivalent_wavevectors": 2, "frequency_cm-1": 27, "speed_km_per_s": 3.0, "lifetime_ps": 8.5, "percent_of_heat": 3.2}, {"branch": 3, "at": "q = (0, 1/9, 0)", "equivalent_wavevectors": 2, "frequency_cm-1": 30, "speed_km_per_s": 4.1, "lifetime_ps": 4.9, "percent_of_heat": 2.8}, {"branch": 3, "at": "q = (0, 0, 1/5)", "equivalent_wavevectors": 2, "frequency_cm-1": 30, "speed_km_per_s": 4.0, "lifetime_ps": 4.8, "percent_of_heat": 2.7}, {"branch": 3, "at": "q = (0, 1/9, 1/5)", "equivalent_wavevectors": 4, "frequency_cm-1": 42, "speed_km_per_s": 3.8, "lifetime_ps": 2.9, "percent_of_heat": 2.6}, {"branch": 2, "at": "q = (0, 0, 1/5)", "equivalent_wavevectors": 2, "frequency_cm-1": 21, "speed_km_per_s": 3.0, "lifetime_ps": 7.3, "percent_of_heat": 2.3}, {"branch": 2, "at": "q = (0, 1/9, 1/5)", "equivalent_wavevectors": 4, "frequency_cm-1": 28, "speed_km_per_s": 2.5, "lifetime_ps": 5.3, "percent_of_heat": 2.1}, {"branch": 3, "at": "q = (1/3, 1/9, 0)", "equivalent_wavevectors": 4, "frequency_cm-1": 35, "speed_km_per_s": 3.3, "lifetime_ps": 2.5, "percent_of_heat": 1.9}, {"branch": 2, "at": "q = (1/3, 1/9, −1/5)", "equivalent_wavevectors": 4, "frequency_cm-1": 28, "speed_km_per_s": 2.2, "lifetime_ps": 5.6, "percent_of_heat": 1.8}], "heat_capacity_weighted_anharmonic_linewidth_percent_of_frequency": 6.4, "that_linewidth_without_four_phonon_scattering_percent": 3.3, "cubic_forces_at_classical_thermal_displacements_percent_of_harmonic": 19, "four_phonon_percent_of_heat_carrying_phonons_scattering": 23, "tunnelling_percent_of_conductivity": 44}, "structure": {"cell": {"a": 13.48, "b": 5.395, "c": 9.569, "beta": 102.47}, "sites": [["Rb", "4c", 0.25, 0.25, 0], ["Eu", "4e", 0, 0.1733, 0.25], ["S", "8f", 0.0867, 0.2655, 0.612], ["O", "8f", 0.0221, 0.1959, 0.9092], ["O", "8f", 0.1061, 0.4928, 0.1848], ["O", "8f", 0.1169, 0.2792, 0.4724], ["O", "8f", 0.1443, 0.0654, 0.7017]], "relaxed_in": "r²SCAN", "starting_structure": "a calculated one from the Materials Project"}, "ground_state": {"method": "r²SCAN", "program": "dft", "energy_above_hull_meV_per_atom": 0, "magnetic_order": "ferromagnetic", "kind_of_order_is_decided_in_this_method": false}, "notes_on_the_results": {"notes": ["The direction of the lowest principal value lies 1° from the normal to b and c.", "The conductivity would be 22% higher without four-phonon scattering, and unchanged in the relaxation-time approximation.", "Our own correction for the longest sound waves, which phono3py's mesh samples poorly, gives 8% of the conductivity.", "The grains' walls are taken to scatter every phonon. The conductivity in grains includes 0.34 W/(m K) of tunnelling, which was calculated again with the walls' scattering added to the modes' widths. The values by axis within one grain include tunnelling.", "Tunnelling isn't calculated again for the mean values without four-phonon scattering and with one isotope of each element, but is held at 0.34 W/(m K).", "By the fitted force constants, the lowest optical mode at Γ is 58 cm⁻¹, with 93% of its kinetic energy on Rb; and the lowest mode of the waves that double the cell, at the zone-boundary point q = (1, 0, 0), is 26 cm⁻¹, moving the atoms mostly along c, with 49% of its kinetic energy on Eu, 34% on O and 17% on S. Under 40 cm⁻¹ the fit can be off by tens of cm⁻¹, and can hide a weak instability. A mode can be low because its atoms are heavy, so these shares needn't show which atom is held most loosely.", "At 600 K its phonons are strongly damped. Heat then also shifts their frequencies, which is left out, and can change the value by a third or more.", "A separate calculation of its harmonic spectrum, by frozen waves, found no imaginary mode at its own wavevectors.", "The remaining notes are on the crystal's structure and ground state.", "Learned potentials relaxed some other structures of this formula and put them higher, and DFT didn't calculate them, so one may still be lower.", "Its Eu has a moment of about 6 μB, which marks it as trivalent, or nearly so. The real trivalent ion has no moment in its ground state, since its orbital moment, which is left out here, cancels its spin. r²SCAN also puts its one empty majority-spin 4f level at or just above the Fermi level, which closes any real gap or makes it far too narrow.", "The magnetic order is undecided, since the lowest states are too close to rank with confidence."]}, "run_times": {"this_property": ["Drawing of randomly displaced supercells: 4 s on 4 vCPUs (Intel Xeon).", "r²SCAN single point, 74 runs (spin-polarised): from 29 s (72 atoms, 6 k-points) to 3.5 min (120 atoms, 12 k-points) on 16 vCPUs, summing to 1.7 h.", "PBEsol+U single point, 4 runs (24 atoms, spin-polarised): from 12 s (16 k-points, light settings) to 26 s (30 k-points) on 4 vCPUs (AMD EPYC), summing to 76 s.", "PBEsol+U single point (24 atoms, 120 k-points, spin-polarised): 29 s on 16 vCPUs (AMD EPYC).", "PBEsol+U search for the lowest filling of the orbitals, 2 runs (24 atoms, 9 k-points, spin-polarised, light settings): 18 to 68 s each on 4 vCPUs (AMD EPYC).", "PBEsol+U relaxation (24 atoms, 30 k-points, spin-polarised, 6 steps): 18 s on 16 vCPUs (AMD EPYC).", "PBEsol+U single point with band energies, 2 runs (24 atoms, 120 k-points, spin-polarised): 28 s (bands at 78 k-points) and 33 s (bands at 27 k-points) on 16 vCPUs (AMD EPYC).", "PBEsol+U DFPT permittivity and Born charges with their ground state (24 atoms, 50 k-points, 72-point k-mesh for the field's response in a reduced basis, spin-polarised): 5.4 min on 16 vCPUs (AMD EPYC).", "phono3py and FourPhonon, phonon Boltzmann transport with three-phonon scattering and randomly sampled four-phonon processes, after a fit of force constants to given forces (24 atoms, 270 three-phonon q-points): 5.5 min on 16 vCPUs (AMD EPYC).", "Together these used 31 vCPU-hours."]}}